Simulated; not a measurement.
{"kind": "a ferroelectric domain wall's energy and its barrier to moving", "material": "MgSe", "phase": "wurtzite (P6₃mc), whose non-polar parent has flat hexagonal layers. That phase is assumed, and needn't be the stable one, nor switch in practice", "condition": "on its own relaxed lattice", "wall": "180° wall on (10-10), the zigzag inversion boundary IDB*", "method": "Plane-wave PAW DFT at 0 K, with no applied field and no zero-point energy, in our DFT code, whose builds are named with the runs below. The main method is r²SCAN+rVV10, on whose forces the structures were relaxed. The periodic cell has 36 sites and two walls, and is 33 Å long. Its first two vectors are the single domain's, and its third was free. The two domains were joined at a plane and relaxed, from 3 starts. The learned potential PET-MAD then relaxed 15 shaken or shifted copies of one wall, and found no other low form that passed our tests. The step is a climbing elastic band of 7 images, on which one wall moves by 3.64 Å to its next like place, everywhere at once. PET-MAD relaxed 4 starting paths, and DFT 1 of them, with steps that the potential proposed. All that was done again in r²SCAN and PBEsol, each from its own relaxed crystal. The values in LDA and HSE06 are single points on the main method's structures, stretched to each one's own lattice, which tend to agree better than separate relaxations would. Our DFT code's energies are on a 3×5×1 k-mesh through Γ, where the relaxations had it shifted, at a cutoff of 450 eV (300 in HSE06). Its search for lower electronic states was on for each of those points, which were closed shells, without spin. A real wall moves far more easily, by small nuclei and with the help of heat.", "numerical_checks": "In a few early wurtzites and PbTiO₃, VASP's wall energies and barriers on the same structures lay within 3% of these. In 19 walls a search three times as wide changed no energy by over 0.1%, and lowered no barrier by over 3.4 mJ/m² (7%). In short cells of 17 wurtzites and PbTiO₃ the RPA's wall energies lay 3 to 14% over r²SCAN's, and its barriers within 9%. In AgI, CuI and CuBr its energies were 25 to 290% higher, and its barriers up to 41%. In nine fluorites its energies lay within 3%, but for the Pbca wall's, which were about 10 mJ/m² (35 to 71%) lower, and its barriers were up to 54% higher. In longer cells GaN's values moved by under 1%, and the energy and barrier of PbTiO₃'s 90° wall by 1.5 and 11%.", "series": ["Domain walls in MgSe, on its own relaxed lattice, changing the wall", "The 180° wall on (10-10), the zigzag inversion boundary IDB*, in bulk MgSe that is strained across its polar axis, changing the biaxial strain", "The 180° wall on (10-10), the zigzag inversion boundary IDB*, in crystals of the wurtzite family on their own lattices, changing the crystal"], "lab_check": "No measured barrier or binding energy was found, nor any directly measured wall energy, so those are unchecked. The main method met five of six marks on walls' structure and gap, which were set beforehand. At GaN's (10-10) wall one domain's Ga layers lie 7.5 pm along c from the other's N layers, against a measured 8 ± 1 (7% less), and the wall expands by 4.7 pm, against 0 ± 4, which is the miss (1.7% of the planes' spacing; Labat et al., doi:10.1021/acsnano.5b03857). That plane is lower than (11-20), as is seen. The gap there is unchanged within 0.4%, where luminescence suggests a fall of 0.55% (arXiv:1607.04036). That met its mark only barely, so small changes of a gap shouldn't be trusted. In GaN with 31% Sc, the steps between facing columns are 2% larger for the metals, and 15% smaller for N, than those imaged in a film that its authors modelled at that share (arXiv:2312.08645).", "wall_energy_mJ_per_m2": {"r²SCAN+rVV10": 82.7, "r²SCAN": 74.8, "PBEsol": 72.6, "LDA": 81.5, "HSE06": 69.6}, "barrier_to_one_step_mJ_per_m2": {"r²SCAN+rVV10": 179.3, "r²SCAN": 177.9, "PBEsol": 162.5, "LDA": 173.1, "HSE06": 173.2}, "agreement": "The methods agree on the sign of the wall's energy, and span 16% of the largest value. The methods agree on the sign of the barrier, and span 9% of the largest value.", "frame": "The wall lies in the xy plane, with the domain A above it and B below, and a step moves it upwards, so that B grows. From the non-polar parent, A's cations are shifted against its anions towards +x, and B's towards −x, and at a 90° wall both towards +z as well. A row is a line of atoms along x.", "in_r²SCAN+rVV10": {"single_domain": {"lattice_Å": {"a": 4.209, "c": 6.791}, "change_of_polarisation_as_the_wall_passes_by_Berry_phases_µC_per_cm2": 101.0}, "expansion_across_the_wall_pm": 7, "offset_of_A's_cation_lattice_from_B's_along_x_and_y_pm": [115, 0], "rows_across_the_wall": {"columns": "element, height above the wall (Å), shift along x (Å) from the middle of its three anions in the basal plane and the two along c", "rows": ["Mg -6.1 -0.821", "Mg -4.9 -0.828", "Mg -2.4 -0.810", "Mg -1.2 -0.731", "Mg 1.2 0.731", "Mg 2.4 0.810", "Mg 4.9 0.828", "Mg 6.1 0.821", "Mg 8.5 0.823"]}, "bonds_and_charges": {"about": "An ion's neighbours are the counter-ions within 1.27 times the mean of its three shortest bonds.", "in_a_domain": {"Mg": {"ions_by_number_of_neighbours": {"4": 2}, "shortest_mean_longest_bond_Å": [2.565, 2.567, 2.572], "least_and_most_Bader_charge": [1.65, 1.65]}, "Se": {"least_and_most_Bader_charge": [-1.65, -1.65]}}, "within_2.9_Å_of_the_wall": {"Mg": {"ions_by_number_of_neighbours": {"4": 4}, "shortest_mean_longest_bond_Å": [2.55, 2.564, 2.592], "least_and_most_Bader_charge": [1.65, 1.66]}, "Se": {"least_and_most_Bader_charge": [-1.66, -1.65]}}, "the_same_at_the_top_of_the_step": {"Mg": {"ions_by_number_of_neighbours": {"3": 1, "4": 2}, "shortest_mean_longest_bond_Å": [2.514, 2.55, 2.621], "least_and_most_Bader_charge": [1.65, 1.66]}, "Se": {"least_and_most_Bader_charge": [-1.66, -1.65]}}}, "step": {"wall's_area_in_the_cell_Å2": 28.6, "images'_energies_meV": [0, 152, 320, 234, 149, 233, 320, 153, 0], "share_of_the_step's_dipole_by_formal_charges": [0.0, 0.11, 0.28, 0.4, 0.5, 0.59, 0.72, 0.89, 1.0], "furthest_move": "Mg, by 1.12 Å", "order": "The cell's 2 moving rows go one after another.", "field_that_would_tilt_every_image_below_the_start_to_first_order_MV_per_cm": 21.0}}, "in_r²SCAN": {"lattice_Å": {"a": 4.222, "c": 6.814}, "change_of_polarisation_as_the_wall_passes_by_Berry_phases_µC_per_cm2": 100.4}, "in_PBEsol": {"lattice_Å": {"a": 4.221, "c": 6.78}, "change_of_polarisation_as_the_wall_passes_by_Berry_phases_µC_per_cm2": 99.9}, "beyond_DFT": {"about": "Single points in a shorter cell, of 20 atoms, on the main method's structures and lattice. The RPA is on r²SCAN's orbitals, at 570 eV with a screening cutoff of 400 eV, and its convergence wasn't tested. Our DFT code warned of large_rpa_mesh_correction.", "wall_energy_and_barrier_mJ_per_m2": {"RPA": [83, 187], "r²SCAN": [76, 177]}}, "band_edges": {"about": "On the k-mesh, with the potentials lined up in the middles of the domains.", "r²SCAN+rVV10": {"gap_of_a_single_domain_eV": 3.333, "gap_of_the_cell_with_walls_eV": 3.29, "shifts_of_its_valence_and_conduction_edges_eV": [0.06, 0.01]}, "HSE06": {"gap_of_a_single_domain_eV": 3.615, "gap_of_the_cell_with_walls_eV": 3.576, "shifts_of_its_valence_and_conduction_edges_eV": [0.06, 0.02]}}, "structure_in_r²SCAN+rVV10": {"about": "The atoms within 5.5 Å of the plane where the domains were joined, in Å.", "cell": [[6.791, 0.0, 0.0], [0.0, 4.209, 0.0], [0.0, 2.105, 32.953]], "atoms": ["Mg 2.800 0.001 -4.905", "Se 0.229 0.001 -4.873", "Mg -0.586 0.001 -2.434", "Se 3.637 0.001 -2.479", "Mg 2.794 2.105 -1.303", "Se 0.203 2.105 -1.229", "Mg 0.564 2.104 1.318", "Se 3.154 2.104 1.245", "Mg 3.943 4.209 2.450", "Se -0.280 4.209 2.493", "Mg 0.557 4.209 4.918", "Se 3.128 4.209 4.890"]}, "run_times": ["r²SCAN+rVV10 relaxation of the unit cell in our DFT code, with starts or steps proposed by the learned potential PET-MAD, and its Berry phases (4 atoms): 45 s on 8 vCPUs (AMD EPYC).", "r²SCAN+rVV10 relaxations and elastic bands of a clean wall in our DFT code, with starts or steps proposed by the learned potential PET-MAD, 2 runs (20 to 36 atoms): 172 to 302 s each on 16 vCPUs (AMD EPYC).", "r²SCAN+rVV10 single points in our DFT code, with a search for lower electronic states (36 atoms): 96 s on 16 vCPUs (Intel Xeon).", "LDA relaxation of the unit cell in our DFT code, with starts or steps proposed by the learned potential PET-MAD, and its Berry phases (4 atoms): 45 s on 8 vCPUs (Intel Xeon).", "LDA single points in our DFT code, with a search for lower electronic states (36 atoms): 40 s on 16 vCPUs (AMD EPYC).", "HSE06 relaxation of the unit cell in our DFT code, with starts or steps proposed by the learned potential PET-MAD (4 atoms): 87 s on 8 vCPUs (Intel Xeon).", "HSE06 single points in our DFT code, with a search for lower electronic states (36 atoms): 19 s on one H100.", "r²SCAN relaxation of the unit cell in our DFT code, with starts or steps proposed by the learned potential PET-MAD, and its Berry phases (4 atoms): 87 s on 8 vCPUs (Intel Xeon).", "r²SCAN relaxations and elastic bands of a clean wall in our DFT code, with starts or steps proposed by the learned potential PET-MAD (36 atoms): 230 s on 16 vCPUs (AMD EPYC).", "r²SCAN single points in our DFT code, with a search for lower electronic states (36 atoms): 46 s on 16 vCPUs (AMD EPYC).", "PBEsol relaxation of the unit cell in our DFT code, with starts or steps proposed by the learned potential PET-MAD, and its Berry phases (4 atoms): 66 s on 8 vCPUs (Intel Xeon).", "PBEsol relaxations and elastic bands of a clean wall in our DFT code, with starts or steps proposed by the learned potential PET-MAD (36 atoms): 1,127 s on 16 vCPUs (Intel Xeon).", "PBEsol single points in our DFT code, with a search for lower electronic states (36 atoms): 73 s on 16 vCPUs (Intel Xeon).", "single point with r²SCAN, then the RPA, in our DFT code, 3 runs (20 atoms): 53 to 55 s each on one H100."]}